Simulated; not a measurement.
{"formula": "V6O7F5", "space_group": "P1", "property": "dielectric response", "method": {"name": "r²SCAN+U (U = 1 eV on V) finite displacements for the vibrations and the Born charges, by forces and Berry phases, and HSE06 perturbation theory for the electronic permittivity, at 0 K, in its magnetic order", "program": "dft", "known_error": "In our tests of this method on magnetic insulators in which HSE06 gave a value, most of them with a U, the electronic permittivity was typically 5% from the measured one (12 crystals, whose mean errors reached 10%), and the static one typically 7% (15, many measured at room temperature, whose mean errors reached 21%)."}, "notes": ["Perturbation theory here doesn't take r²SCAN with spin, so the electronic permittivity is HSE06's, on the same structure.", "The indices and the reflectance, at normal incidence, hold well below the gap and above the vibrations, and the polarisability is by Clausius and Mossotti's relation. A single permittivity is a mean over directions, and the single index and the reflectance follow from the mean electronic permittivity. The principal indices are listed lowest first, and the birefringence is their spread.", "Tensors have x along a and y in the plane of a and b, and a Born tensor is that of the atom at its site's listed position, with a row for each direction of the field. An element's sites are numbered in the structure's order.", "The listed frequencies are harmonic, at Γ and transverse, with each degenerate set given once. Stability away from Γ wasn't calculated.", "The static permittivity is for a cell that keeps its shape, so it leaves out any part from a piezoelectric strain.", "The remaining notes are on the crystal's structure and ground state.", "In our tests on oxides, the gap in r²SCAN with a U missed measured ones by 0.5 eV on average, and was about as often too wide as too narrow.", "r²SCAN+U can choose the wrong magnetic order, or give one to a crystal that really has none."], "caution": "Some of these results are doubtful; see the notes after them.", "values": {"static_permittivity": 16.1, "electronic_permittivity": 4.91, "ionic_permittivity": 11.2, "refractive_index": 2.22, "principal_refractive_indices": [2.021, 2.253, 2.361], "birefringence": 0.34, "reflectance_below_the_gap": 0.143, "electronic_polarisability_Å3_per_formula_unit": 26.1, "static_permittivity_tensor": [[16.5, -0.9, -3.5], [-0.9, 14.2, 0.3], [-3.5, 0.3, 17.6]], "electronic_permittivity_tensor": [[4.89, -0.53, -0.52], [-0.53, 4.83, -0.16], [-0.52, -0.16, 5.02]], "born_charges_e": [{"site": "V1", "mean": 3.54, "tensor": [[3.2, -0.96, 0.08], [-0.71, 2.6, -0.19], [0.04, 0.47, 4.82]]}, {"site": "V2", "mean": 3.86, "tensor": [[3.29, -0.15, -1.02], [0.02, 4.96, -0.5], [-1.05, -1.14, 3.33]]}, {"site": "V3", "mean": 3.71, "tensor": [[3.2, 0.97, 0.62], [0.66, 3.98, -0.69], [1.46, -0.21, 3.96]]}, {"site": "V4", "mean": 3.95, "tensor": [[3.66, 0.45, -0.83], [0.14, 3.2, 0], [-0.81, 0.11, 5.0]]}, {"site": "V5", "mean": 3.56, "tensor": [[4.32, 1.73, 0.66], [0.33, 2.92, -0.36], [-0.39, -0.29, 3.43]]}, {"site": "V6", "mean": 4.72, "tensor": [[5.27, -0.03, -1.34], [-1.69, 4.16, 0.36], [-0.99, 0.26, 4.72]]}, {"site": "O1", "mean": -2.63, "tensor": [[-1.19, -0.44, -0.07], [-1.39, -3.18, 0.41], [-1.02, 0.01, -3.51]]}, {"site": "O2", "mean": -1.32, "tensor": [[-1.48, -0.34, 0.17], [0.3, -0.94, 0.52], [0.02, 0.34, -1.52]]}, {"site": "O3", "mean": -1.94, "tensor": [[-1.7, 0.52, 0.49], [0.01, -1.73, 0.89], [1.03, -0.06, -2.39]]}, {"site": "O4", "mean": -2.71, "tensor": [[-1.94, 0.2, 1.19], [1.23, -2.67, 0.27], [0.48, 0.96, -3.51]]}, {"site": "O5", "mean": -3.25, "tensor": [[-3.6, 2.03, 1.58], [2.38, -3.42, -1.04], [1.81, -1.19, -2.72]]}, {"site": "O6", "mean": -2.44, "tensor": [[-2.61, -1.17, -0.86], [-0.61, -1.86, 0.81], [-0.31, 0.43, -2.84]]}, {"site": "O7", "mean": -2.12, "tensor": [[-3.32, -2.43, -0.82], [-0.09, -1.37, 0.18], [-0.05, 0.73, -1.69]]}, {"site": "F1", "mean": -1.29, "tensor": [[-1.5, -0.58, -0.66], [-0.48, -1.14, -0.05], [-0.24, -0.11, -1.22]]}, {"site": "F2", "mean": -1.37, "tensor": [[-1.1, -0.52, -0.11], [-0.8, -1.61, -0.13], [-0.46, -0.12, -1.41]]}, {"site": "F3", "mean": -1.51, "tensor": [[-1.58, 0.65, 0.75], [0.75, -1.26, -0.12], [0.41, -0.02, -1.69]]}, {"site": "F4", "mean": -1.46, "tensor": [[-1.6, 0.66, 0.49], [0.59, -1.42, -0.25], [0.46, -0.15, -1.37]]}, {"site": "F5", "mean": -1.31, "tensor": [[-1.32, -0.59, -0.33], [-0.65, -1.22, -0.11], [-0.39, -0.04, -1.4]]}], "infrared_active_frequencies_cm-1": [111, 157, 159, 171, 182, 188, 192, 206, 213, 223, 232, 240, 254, 258, 266, 274, 278, 297, 304, 316, 320, 331, 337, 341, 352, 357, 363, 370, 388, 393, 402, 409, 415, 427, 439, 453, 457, 472, 478, 484, 497, 516, 542, 544, 548, 562, 620, 625, 638, 667, 708], "permittivity_that_each_adds": [0.06, 0.12, 0.14, 0.07, 0.09, 0.41, 0.16, 0.06, 0.24, 0.3, 1.11, 0.05, 0.62, 0.42, 0.34, 0.26, 0.2, 0.19, 0.16, 0.05, 0.11, 0.26, 0.23, 0.29, 0.28, 0.09, 0.07, 0.13, 0.16, 0.36, 0.25, 0.16, 0.11, 0.13, 0.33, 0.37, 0.28, 0.18, 0.33, 0.29, 0.18, 0.33, 0.15, 0.22, 0.3, 0.12, 0.19, 0.1, 0.06, 0.03, 0.02], "other_optical_frequencies_cm-1": [], "highest_polar_longitudinal_frequency_cm-1": 785}, "structure": {"cell": {"a": 4.582, "b": 5.531, "c": 7.644, "alpha": 87.08, "beta": 89.19, "gamma": 89.37}, "sites": [["V", "1a", 0, 0, 0], ["V", "1a", -0.001, 0.6703, 0.3307], ["V", "1a", 0.4433, 0.1926, 0.3404], ["V", "1a", 0.4779, 0.5122, 0.9918], ["V", "1a", 0.4871, 0.8647, 0.6866], ["V", "1a", 0.9447, 0.3292, 0.6533], ["O", "1a", 0.1658, 0.973, 0.2375], ["O", "1a", 0.261, 0.1522, 0.5789], ["O", "1a", 0.2864, 0.8094, 0.9004], ["O", "1a", 0.2848, 0.4752, 0.2252], ["O", "1a", 0.6903, 0.5422, 0.7732], ["O", "1a", 0.7754, 0.3831, 0.4357], ["O", "1a", 0.7813, 0.0541, 0.7739], ["F", "1a", 0.1761, 0.311, 0.9002], ["F", "1a", 0.1859, 0.6456, 0.5685], ["F", "1a", 0.6755, 0.204, 0.1012], ["F", "1a", 0.6684, 0.8812, 0.4384], ["F", "1a", 0.7791, 0.7062, 0.1015]], "relaxed_in": "r²SCAN+U (U = 1 eV on V)", "starting_structure": "a calculated one from the Materials Project"}, "ground_state": {"method": "r²SCAN+U", "program": "dft", "energy_above_hull_meV_per_atom": 29, "magnetic_order": "ferromagnetic"}, "notes_on_the_results": {"notes": ["Of the 11.2 that the ions add to the mean permittivity, 1.11 comes from the vibration at 232 cm⁻¹ (kinetic energy 66% V, 24% F and 10% O). The lowest vibration that adds 0.1 or more is at 157 cm⁻¹ (77% V and 19% O), and adds 0.12. The polar vibrations' mean frequency, weighted by what each adds and taken over inverse squares, is 292 cm⁻¹.", "The lowest optical vibration's kinetic energy is 67% F and 32% O, and the highest one's 89% O.", "Where the gap without exact exchange is narrow or closed, as it is here, HSE06's electronic permittivity can be far off.", "For comparison, the crystal was relaxed again and calculated wholly in PBEsol, with a U of 2.4 eV on V. Its volume there is 0.5% smaller. Its gap on the k-mesh is then 0.48 eV. That gives a mean electronic permittivity of 8.71 and a static one of 20.3, with the lowest vibration at 106 cm⁻¹. That relaxation, and any run in PBEsol with phonons or Berry phases, count in this record's times, but not in its values."]}, "run_times": {"this_property": ["r²SCAN+U finite-difference Γ-point phonons with their ground state (18 atoms, 192 k-points, spin-polarised): 92 min on 16 vCPUs (Intel Xeon).", "r²SCAN+U single point with Berry-phase polarisation, 109 runs (18 atoms, 280 k-points, spin-polarised): 58 s to 2.8 min each on 16 vCPUs (Intel Xeon), summing to 3.0 h.", "HSE06 single point (18 atoms, 48 k-points, spin-polarised): 45 min on 16 vCPUs (Intel Xeon).", "HSE06 DFPT permittivity and Born charges with their ground state (18 atoms, 48 k-points, further k-points of its own for the field's response, spin-polarised): 15 min on 32 vCPUs (Intel Xeon).", "PBEsol+U single point, 4 runs (18 atoms, spin-polarised): from 11 s (24 k-points, light settings) to 37 s (48 k-points) on 4 vCPUs (Intel Xeon), summing to 94 s.", "PBEsol+U single point (18 atoms, 192 k-points, spin-polarised): 54 s on 16 vCPUs (Intel Xeon).", "PBEsol+U search for the lowest filling of the orbitals, 2 runs (18 atoms, 18 k-points, spin-polarised, light settings): 21 s to 1.8 min each on 4 vCPUs (Intel Xeon).", "PBEsol+U relaxation (18 atoms, 96 k-points, spin-polarised, 7 steps): 58 s on 16 vCPUs (Intel Xeon).", "PBEsol+U single point with band energies, 3 runs (18 atoms, 192 k-points, spin-polarised): from 28 s (bands at 60 k-points) to 81 s (bands at 329 k-points) on 16 vCPUs (Intel Xeon), summing to 2.5 min.", "PBEsol+U DFPT Γ-point phonons, permittivity and Born charges with their ground state (18 atoms, 192 k-points, further k-points of its own for the field's response, spin-polarised): 38 min on 16 vCPUs (Intel Xeon).", "Together these used 104 vCPU-hours."]}}